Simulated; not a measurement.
{"series": "dissociative adsorption, as the site changes (reaction: SiH₂Cl₂(g) → SiHCl₂* + H*; crystal: Si; face: (001)-2×1; cover of the other sites: H)", "what_changes": "the site", "about": "These values are gathered from the members' own records, and the series may have further members that aren't given here. A pair of members is compared in the methods that have both. The methods disagree on it if two put it in opposite orders, each by more than any stated margin, and it's otherwise too close to tell if one is within that margin. Signs are counted likewise. A percentage is null where the mean size is within the margin. Agreement between methods doesn't show that they're right.", "quantities": [{"quantity": "the barrier from the lowest earlier minimum on the surface to the saddle, in eV", "methods_and_checks": [{"for": ["at neighbouring atoms of two dimers in one row (bare Si and bare Si)"], "about": "Plane-wave PAW DFT on slabs in the DFT code, with no zero-point terms. A learned potential proposed the structures, r²SCAN+rVV10 converged them, and any other method is a single point on those. This sort of step missed our check against measurements. Against 3 measured activation energies of hydrides' and HCl's sticking on Si(001) and Ge(001), with zero-point terms added and the lowest of our mechanisms for each, r²SCAN+rVV10 was off by 0.33 eV on average (98% of their mean size), and too low in each. On the same structures the error was 0.26 eV (77%) in HSE06-D3(BJ), 0.21 eV (62%) in rev-vdW-DF2, 0.19 eV (57%) in RPBE. An apparent activation energy of sticking is only a rough measure of the saddle's energy from the gas. RPBE has no dispersion term, so can put a state that dispersion binds, as it does a large adsorbed molecule, far too high. The methods' agreement is therefore also counted without it."}, {"for": ["at the two atoms of one dimer (bare Si and bare Si)"], "about": "Plane-wave PAW DFT on slabs in the DFT code, with no zero-point terms. A learned potential proposed the structures, r²SCAN+rVV10 converged them, and any other method is a single point on those. This sort of step missed our check against measurements. Against 3 measured activation energies of hydrides' and HCl's sticking on Si(001) and Ge(001), with zero-point terms added and the lowest of our mechanisms for each, r²SCAN+rVV10 was off by 0.33 eV on average (98% of their mean size), and too low in each. On the same structures the error was 0.26 eV (77%) in HSE06-D3(BJ), 0.21 eV (62%) in rev-vdW-DF2, 0.19 eV (57%) in RPBE. An apparent activation energy of sticking is only a rough measure of the saddle's energy from the gas. RPBE has no dispersion term, so can put a state that dispersion binds, as it does a large adsorbed molecule, far too high. The methods' agreement is therefore also counted without it. A value “on a cluster” is a hybrid's on the slab, corrected to the named method on a cluster that is cut from it, and so isn't independent of that hybrid's."}], "members": [{"member": "at neighbouring atoms of two dimers in one row (bare Si and bare Si)", "note": "Its own record lists a doubt.", "r²SCAN+rVV10": 0.12, "HSE06-D3(BJ)": 0.14, "rev-vdW-DF2": 0.02, "RPBE": 0.09}, {"member": "at the two atoms of one dimer (bare Si and bare Si)", "r²SCAN+rVV10": 0.11, "CCSD(T) on a cluster": 0.2, "HSE06-D3(BJ)": 0.09, "rev-vdW-DF2": 0.17, "RPBE": 0.22, "ωB97M-V on a cluster": 0.17}], "agreement": {"margin": 0.03, "all methods but RPBE and CCSD(T) on a cluster and ωB97M-V on a cluster": {"on_each_member's_sign": {"agree": 1, "disagree": 0, "too_close_to_tell": 1}, "on_each_pair's_order": {"agree": 0, "disagree": 1}}, "all methods": {"on_each_member's_sign": {"agree": 1, "disagree": 0, "too_close_to_tell": 1}, "on_each_pair's_order": {"agree": 0, "disagree": 1}}, "HSE06-D3(BJ) against r²SCAN+rVV10": {"on_each_member's_sign": {"agree": 2, "disagree": 0}, "on_each_pair's_order": {"agree": 0, "disagree": 0, "too_close_to_tell": 1}, "mean_difference": 0.0, "mean_absolute_difference_as_percent_of_the_mean_size": 17.4, "mean_absolute_difference_in_changes_between_members_as_percent_of_their_mean_size": null}, "rev-vdW-DF2 against r²SCAN+rVV10": {"on_each_member's_sign": {"agree": 1, "disagree": 0, "too_close_to_tell": 1}, "on_each_pair's_order": {"agree": 0, "disagree": 0, "too_close_to_tell": 1}, "mean_difference": -0.02, "mean_absolute_difference_as_percent_of_the_mean_size": 69.6, "mean_absolute_difference_in_changes_between_members_as_percent_of_their_mean_size": null}, "RPBE against r²SCAN+rVV10": {"on_each_member's_sign": {"agree": 2, "disagree": 0}, "on_each_pair's_order": {"agree": 0, "disagree": 0, "too_close_to_tell": 1}, "mean_difference": 0.04, "mean_absolute_difference_as_percent_of_the_mean_size": 60.9, "mean_absolute_difference_in_changes_between_members_as_percent_of_their_mean_size": null}}}, {"quantity": "the largest rise on the whole way from the reactants to the products, any desorption included, in eV", "methods_and_checks": [{"for": ["at neighbouring atoms of two dimers in one row (bare Si and bare Si)"], "about": "Plane-wave PAW DFT on slabs in the DFT code, with no zero-point terms. A learned potential proposed the structures, r²SCAN+rVV10 converged them, and any other method is a single point on those. This sort of step missed our check against measurements. Against 3 measured activation energies of hydrides' and HCl's sticking on Si(001) and Ge(001), with zero-point terms added and the lowest of our mechanisms for each, r²SCAN+rVV10 was off by 0.33 eV on average (98% of their mean size), and too low in each. On the same structures the error was 0.26 eV (77%) in HSE06-D3(BJ), 0.21 eV (62%) in rev-vdW-DF2, 0.19 eV (57%) in RPBE. An apparent activation energy of sticking is only a rough measure of the saddle's energy from the gas. RPBE has no dispersion term, so can put a state that dispersion binds, as it does a large adsorbed molecule, far too high. The methods' agreement is therefore also counted without it."}, {"for": ["at the two atoms of one dimer (bare Si and bare Si)"], "about": "Plane-wave PAW DFT on slabs in the DFT code, with no zero-point terms. A learned potential proposed the structures, r²SCAN+rVV10 converged them, and any other method is a single point on those. This sort of step missed our check against measurements. Against 3 measured activation energies of hydrides' and HCl's sticking on Si(001) and Ge(001), with zero-point terms added and the lowest of our mechanisms for each, r²SCAN+rVV10 was off by 0.33 eV on average (98% of their mean size), and too low in each. On the same structures the error was 0.26 eV (77%) in HSE06-D3(BJ), 0.21 eV (62%) in rev-vdW-DF2, 0.19 eV (57%) in RPBE. An apparent activation energy of sticking is only a rough measure of the saddle's energy from the gas. RPBE has no dispersion term, so can put a state that dispersion binds, as it does a large adsorbed molecule, far too high. The methods' agreement is therefore also counted without it. A value “on a cluster” is a hybrid's on the slab, corrected to the named method on a cluster that is cut from it, and so isn't independent of that hybrid's."}], "members": [{"member": "at neighbouring atoms of two dimers in one row (bare Si and bare Si)", "note": "Its own record lists a doubt.", "r²SCAN+rVV10": 0.12, "HSE06-D3(BJ)": 0.14, "rev-vdW-DF2": 0.02, "RPBE": 0.19}, {"member": "at the two atoms of one dimer (bare Si and bare Si)", "r²SCAN+rVV10": 0.11, "CCSD(T) on a cluster": 0.2, "HSE06-D3(BJ)": 0.09, "rev-vdW-DF2": 0.17, "RPBE": 0.37, "ωB97M-V on a cluster": 0.17}], "agreement": {"margin": 0.03, "all methods but RPBE and CCSD(T) on a cluster and ωB97M-V on a cluster": {"on_each_member's_sign": {"agree": 1, "disagree": 0, "too_close_to_tell": 1}, "on_each_pair's_order": {"agree": 0, "disagree": 1}}, "all methods": {"on_each_member's_sign": {"agree": 1, "disagree": 0, "too_close_to_tell": 1}, "on_each_pair's_order": {"agree": 0, "disagree": 1}}, "HSE06-D3(BJ) against r²SCAN+rVV10": {"on_each_member's_sign": {"agree": 2, "disagree": 0}, "on_each_pair's_order": {"agree": 0, "disagree": 0, "too_close_to_tell": 1}, "mean_difference": 0.0, "mean_absolute_difference_as_percent_of_the_mean_size": 17.4, "mean_absolute_difference_in_changes_between_members_as_percent_of_their_mean_size": null}, "rev-vdW-DF2 against r²SCAN+rVV10": {"on_each_member's_sign": {"agree": 1, "disagree": 0, "too_close_to_tell": 1}, "on_each_pair's_order": {"agree": 0, "disagree": 0, "too_close_to_tell": 1}, "mean_difference": -0.02, "mean_absolute_difference_as_percent_of_the_mean_size": 69.6, "mean_absolute_difference_in_changes_between_members_as_percent_of_their_mean_size": null}, "RPBE against r²SCAN+rVV10": {"on_each_member's_sign": {"agree": 2, "disagree": 0}, "on_each_pair's_order": {"agree": 0, "disagree": 0, "too_close_to_tell": 1}, "mean_difference": 0.165, "mean_absolute_difference_as_percent_of_the_mean_size": 143.5, "mean_absolute_difference_in_changes_between_members_as_percent_of_their_mean_size": null}}}, {"quantity": "the saddle's energy from the gas, in eV", "methods_and_checks": [{"for": ["at neighbouring atoms of two dimers in one row (bare Si and bare Si)"], "about": "Plane-wave PAW DFT on slabs in the DFT code, with no zero-point terms. A learned potential proposed the structures, r²SCAN+rVV10 converged them, and any other method is a single point on those. This sort of step missed our check against measurements. Against 3 measured activation energies of hydrides' and HCl's sticking on Si(001) and Ge(001), with zero-point terms added and the lowest of our mechanisms for each, r²SCAN+rVV10 was off by 0.33 eV on average (98% of their mean size), and too low in each. On the same structures the error was 0.26 eV (77%) in HSE06-D3(BJ), 0.21 eV (62%) in rev-vdW-DF2, 0.19 eV (57%) in RPBE. An apparent activation energy of sticking is only a rough measure of the saddle's energy from the gas. RPBE has no dispersion term, so can put a state that dispersion binds, as it does a large adsorbed molecule, far too high. The methods' agreement is therefore also counted without it."}, {"for": ["at the two atoms of one dimer (bare Si and bare Si)"], "about": "Plane-wave PAW DFT on slabs in the DFT code, with no zero-point terms. A learned potential proposed the structures, r²SCAN+rVV10 converged them, and any other method is a single point on those. This sort of step missed our check against measurements. Against 3 measured activation energies of hydrides' and HCl's sticking on Si(001) and Ge(001), with zero-point terms added and the lowest of our mechanisms for each, r²SCAN+rVV10 was off by 0.33 eV on average (98% of their mean size), and too low in each. On the same structures the error was 0.26 eV (77%) in HSE06-D3(BJ), 0.21 eV (62%) in rev-vdW-DF2, 0.19 eV (57%) in RPBE. An apparent activation energy of sticking is only a rough measure of the saddle's energy from the gas. RPBE has no dispersion term, so can put a state that dispersion binds, as it does a large adsorbed molecule, far too high. The methods' agreement is therefore also counted without it. A value “on a cluster” is a hybrid's on the slab, corrected to the named method on a cluster that is cut from it, and so isn't independent of that hybrid's."}], "members": [{"member": "at neighbouring atoms of two dimers in one row (bare Si and bare Si)", "note": "Its own record lists a doubt.", "r²SCAN+rVV10": -0.26, "HSE06-D3(BJ)": -0.44, "rev-vdW-DF2": -0.45, "RPBE": 0.19}, {"member": "at the two atoms of one dimer (bare Si and bare Si)", "r²SCAN+rVV10": -0.23, "CCSD(T) on a cluster": -0.1, "HSE06-D3(BJ)": -0.4, "rev-vdW-DF2": -0.16, "RPBE": 0.37, "ωB97M-V on a cluster": -0.23}], "agreement": {"margin": 0.03, "all methods but RPBE and CCSD(T) on a cluster and ωB97M-V on a cluster": {"on_each_member's_sign": {"agree": 2, "disagree": 0}, "on_each_pair's_order": {"agree": 0, "disagree": 0, "too_close_to_tell": 1}}, "all methods": {"on_each_member's_sign": {"agree": 0, "disagree": 2}, "on_each_pair's_order": {"agree": 0, "disagree": 0, "too_close_to_tell": 1}}, "HSE06-D3(BJ) against r²SCAN+rVV10": {"on_each_member's_sign": {"agree": 2, "disagree": 0}, "on_each_pair's_order": {"agree": 0, "disagree": 0, "too_close_to_tell": 1}, "mean_difference": -0.175, "mean_absolute_difference_as_percent_of_the_mean_size": 71.4, "mean_absolute_difference_in_changes_between_members_as_percent_of_their_mean_size": null}, "rev-vdW-DF2 against r²SCAN+rVV10": {"on_each_member's_sign": {"agree": 2, "disagree": 0}, "on_each_pair's_order": {"agree": 0, "disagree": 0, "too_close_to_tell": 1}, "mean_difference": -0.06, "mean_absolute_difference_as_percent_of_the_mean_size": 53.1, "mean_absolute_difference_in_changes_between_members_as_percent_of_their_mean_size": null}, "RPBE against r²SCAN+rVV10": {"on_each_member's_sign": {"agree": 0, "disagree": 2}, "on_each_pair's_order": {"agree": 0, "disagree": 0, "too_close_to_tell": 1}, "mean_difference": 0.525, "mean_absolute_difference_as_percent_of_the_mean_size": 214.3, "mean_absolute_difference_in_changes_between_members_as_percent_of_their_mean_size": null}}}, {"quantity": "the adsorption energy, in eV", "methods_and_checks": [{"for": ["at neighbouring atoms of two dimers in one row (bare Si and bare Si)"], "about": "Plane-wave PAW DFT on slabs in the DFT code, with no zero-point terms. A learned potential proposed the structures, r²SCAN+rVV10 converged them, and any other method is a single point on those. This sort of step missed our check against measurements. Against 3 measured activation energies of hydrides' and HCl's sticking on Si(001) and Ge(001), with zero-point terms added and the lowest of our mechanisms for each, r²SCAN+rVV10 was off by 0.33 eV on average (98% of their mean size), and too low in each. On the same structures the error was 0.26 eV (77%) in HSE06-D3(BJ), 0.21 eV (62%) in rev-vdW-DF2, 0.19 eV (57%) in RPBE. An apparent activation energy of sticking is only a rough measure of the saddle's energy from the gas. RPBE has no dispersion term, so can put a state that dispersion binds, as it does a large adsorbed molecule, far too high. The methods' agreement is therefore also counted without it."}, {"for": ["at the two atoms of one dimer (bare Si and bare Si)"], "about": "Plane-wave PAW DFT on slabs in the DFT code, with no zero-point terms. A learned potential proposed the structures, r²SCAN+rVV10 converged them, and any other method is a single point on those. This sort of step missed our check against measurements. Against 3 measured activation energies of hydrides' and HCl's sticking on Si(001) and Ge(001), with zero-point terms added and the lowest of our mechanisms for each, r²SCAN+rVV10 was off by 0.33 eV on average (98% of their mean size), and too low in each. On the same structures the error was 0.26 eV (77%) in HSE06-D3(BJ), 0.21 eV (62%) in rev-vdW-DF2, 0.19 eV (57%) in RPBE. An apparent activation energy of sticking is only a rough measure of the saddle's energy from the gas. RPBE has no dispersion term, so can put a state that dispersion binds, as it does a large adsorbed molecule, far too high. The methods' agreement is therefore also counted without it. A value “on a cluster” is a hybrid's on the slab, corrected to the named method on a cluster that is cut from it, and so isn't independent of that hybrid's."}], "members": [{"member": "at neighbouring atoms of two dimers in one row (bare Si and bare Si)", "note": "Its own record lists a doubt.", "r²SCAN+rVV10": -0.38, "HSE06-D3(BJ)": -0.58, "rev-vdW-DF2": -0.47, "RPBE": 0.1}, {"member": "at the two atoms of one dimer (bare Si and bare Si)", "r²SCAN+rVV10": -0.35, "CCSD(T) on a cluster": -0.3, "HSE06-D3(BJ)": -0.49, "rev-vdW-DF2": -0.33, "RPBE": 0.15, "ωB97M-V on a cluster": -0.4}], "agreement": {"margin": 0.03, "all methods but RPBE and CCSD(T) on a cluster and ωB97M-V on a cluster": {"on_each_member's_sign": {"agree": 2, "disagree": 0}, "on_each_pair's_order": {"agree": 0, "disagree": 0, "too_close_to_tell": 1}}, "all methods": {"on_each_member's_sign": {"agree": 0, "disagree": 2}, "on_each_pair's_order": {"agree": 0, "disagree": 0, "too_close_to_tell": 1}}, "HSE06-D3(BJ) against r²SCAN+rVV10": {"on_each_member's_sign": {"agree": 2, "disagree": 0}, "on_each_pair's_order": {"agree": 0, "disagree": 0, "too_close_to_tell": 1}, "mean_difference": -0.17, "mean_absolute_difference_as_percent_of_the_mean_size": 46.6, "mean_absolute_difference_in_changes_between_members_as_percent_of_their_mean_size": 200.0}, "rev-vdW-DF2 against r²SCAN+rVV10": {"on_each_member's_sign": {"agree": 2, "disagree": 0}, "on_each_pair's_order": {"agree": 0, "disagree": 0, "too_close_to_tell": 1}, "mean_difference": -0.035, "mean_absolute_difference_as_percent_of_the_mean_size": 15.1, "mean_absolute_difference_in_changes_between_members_as_percent_of_their_mean_size": 366.7}, "RPBE against r²SCAN+rVV10": {"on_each_member's_sign": {"agree": 0, "disagree": 2}, "on_each_pair's_order": {"agree": 0, "disagree": 0, "too_close_to_tell": 1}, "mean_difference": 0.49, "mean_absolute_difference_as_percent_of_the_mean_size": 134.2, "mean_absolute_difference_in_changes_between_members_as_percent_of_their_mean_size": 66.7}}}, {"quantity": "the reaction energy, in eV", "methods_and_checks": [{"for": ["at neighbouring atoms of two dimers in one row (bare Si and bare Si)"], "about": "Plane-wave PAW DFT on slabs in the DFT code, with no zero-point terms. A learned potential proposed the structures, r²SCAN+rVV10 converged them, and any other method is a single point on those. This sort of step missed our check against measurements. Against 3 measured activation energies of hydrides' and HCl's sticking on Si(001) and Ge(001), with zero-point terms added and the lowest of our mechanisms for each, r²SCAN+rVV10 was off by 0.33 eV on average (98% of their mean size), and too low in each. On the same structures the error was 0.26 eV (77%) in HSE06-D3(BJ), 0.21 eV (62%) in rev-vdW-DF2, 0.19 eV (57%) in RPBE. An apparent activation energy of sticking is only a rough measure of the saddle's energy from the gas. RPBE has no dispersion term, so can put a state that dispersion binds, as it does a large adsorbed molecule, far too high. The methods' agreement is therefore also counted without it."}, {"for": ["at the two atoms of one dimer (bare Si and bare Si)"], "about": "Plane-wave PAW DFT on slabs in the DFT code, with no zero-point terms. A learned potential proposed the structures, r²SCAN+rVV10 converged them, and any other method is a single point on those. This sort of step missed our check against measurements. Against 3 measured activation energies of hydrides' and HCl's sticking on Si(001) and Ge(001), with zero-point terms added and the lowest of our mechanisms for each, r²SCAN+rVV10 was off by 0.33 eV on average (98% of their mean size), and too low in each. On the same structures the error was 0.26 eV (77%) in HSE06-D3(BJ), 0.21 eV (62%) in rev-vdW-DF2, 0.19 eV (57%) in RPBE. An apparent activation energy of sticking is only a rough measure of the saddle's energy from the gas. RPBE has no dispersion term, so can put a state that dispersion binds, as it does a large adsorbed molecule, far too high. The methods' agreement is therefore also counted without it. A value “on a cluster” is a hybrid's on the slab, corrected to the named method on a cluster that is cut from it, and so isn't independent of that hybrid's."}], "members": [{"member": "at neighbouring atoms of two dimers in one row (bare Si and bare Si)", "note": "Its own record lists a doubt.", "r²SCAN+rVV10": -2.59, "HSE06-D3(BJ)": -2.78, "rev-vdW-DF2": -2.57, "RPBE": -1.88}, {"member": "at the two atoms of one dimer (bare Si and bare Si)", "r²SCAN+rVV10": -2.48, "CCSD(T) on a cluster": -2.48, "HSE06-D3(BJ)": -2.62, "rev-vdW-DF2": -2.28, "RPBE": -1.7, "ωB97M-V on a cluster": -2.54}], "agreement": {"margin": 0.03, "all methods but RPBE and CCSD(T) on a cluster and ωB97M-V on a cluster": {"on_each_member's_sign": {"agree": 2, "disagree": 0}, "on_each_pair's_order": {"agree": 1, "disagree": 0}}, "all methods": {"on_each_member's_sign": {"agree": 2, "disagree": 0}, "on_each_pair's_order": {"agree": 1, "disagree": 0}}, "HSE06-D3(BJ) against r²SCAN+rVV10": {"on_each_member's_sign": {"agree": 2, "disagree": 0}, "on_each_pair's_order": {"agree": 1, "disagree": 0}, "mean_difference": -0.165, "mean_absolute_difference_as_percent_of_the_mean_size": 6.5, "mean_absolute_difference_in_changes_between_members_as_percent_of_their_mean_size": 45.5}, "rev-vdW-DF2 against r²SCAN+rVV10": {"on_each_member's_sign": {"agree": 2, "disagree": 0}, "on_each_pair's_order": {"agree": 1, "disagree": 0}, "mean_difference": 0.11, "mean_absolute_difference_as_percent_of_the_mean_size": 4.3, "mean_absolute_difference_in_changes_between_members_as_percent_of_their_mean_size": 163.6}, "RPBE against r²SCAN+rVV10": {"on_each_member's_sign": {"agree": 2, "disagree": 0}, "on_each_pair's_order": {"agree": 1, "disagree": 0}, "mean_difference": 0.745, "mean_absolute_difference_as_percent_of_the_mean_size": 29.4, "mean_absolute_difference_in_changes_between_members_as_percent_of_their_mean_size": 63.6}}}]}